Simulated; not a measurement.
{"formula": "Li4ZnN3H3", "space_group": "Imm2", "property": "relaxed structure and formation energy", "method": {"name": "r²SCAN", "program": "dft", "known_error": "On compounds other than oxides and halides in our tests, it missed measured formation enthalpies by 0.06 eV per atom and volumes by 1.6% on average. Its competing phases and elements may have used any of our builds. Put on one zero, their energies agreed within 0.13 meV per atom in nine of ten, but about one magnetic run in fifty ended in another state."}, "notes": ["A learned potential took the relaxation's first steps, and DFT finished it. No distortion of lower symmetry was looked for, except any that an order of spins or orbitals brings, so the crystal may be unstable against one.", "The hull is built from a list of measured and predicted phases of these elements, in the same method. Most of those were relaxed by a learned potential and then loosely by DFT, which in a few left the potential's cell as it was.", "The formation energy leaves out zero-point energy, which matters with so much hydrogen, and in our tests those of compounds rich in N–H bonds lay 0.06 to 0.19 eV per atom below their measured enthalpies.", "A label such as Li1 counts that element's sites, in the structure's order.", "The formation energy is relative to bcc Li, hcp Zn, N₂ molecules and H₂ molecules.", "Our list of phases has no other structure of this formula, so none was compared.", "The gap in r²SCAN is typically 20 to 30% too narrow, by our tests."], "structure": {"cell": {"a": 3.59, "b": 10.448, "c": 4.697}, "sites": [["Li", "4d", 0, 0.3183, 0], ["Li", "4d", 0, 0.333, 0.4986], ["Zn", "2a", 0, 0, 0.0342], ["N", "2b", 0, 0.5, 0.7332], ["N", "4d", 0, 0.165, 0.761], ["H", "2b", 0, 0.5, 0.9504], ["H", "4d", 0, 0.1052, 0.5879]], "relaxed_in": "r²SCAN", "before_relaxation": {"source": "a calculated one, made by putting other elements into a structure from the Materials Project or the Crystallography Open Database and relaxing it with the learned potential PET-OMat", "space_group": "Imm2", "cell": {"a": 3.62, "b": 10.588, "c": 4.766}, "sites": [["Li", "4d", 0, 0.3172, 0], ["Li", "4d", 0, 0.3339, 0.4983], ["Zn", "2a", 0, 0, 0.031], ["N", "2b", 0, 0.5, 0.7308], ["N", "4d", 0, 0.1662, 0.7606], ["H", "2b", 0, 0.5, 0.9463], ["H", "4d", 0, 0.1064, 0.589]]}}, "values": {"formation_energy_eV_per_atom": -0.527, "energy_above_hull_meV_per_atom": 1, "cohesive_energy_eV_per_atom": 3.18, "band_gap_eV": 2.63, "gap_is_direct": true, "least_direct_gap_eV": 2.63, "density_g_per_cm3": 2.6, "volume_Å3_per_atom": 8.01, "magnetic_order": "none", "dimensions_of_bonding": 3, "is_polar": true, "nearest_neighbours_Å": {"N–H": 1.02, "Li–N": 1.96, "Zn–N": 2.02}, "neighbours": {"Li1": "4 N (1 at 1.96, 2 at 2.18 and 1 at 2.27 Å) [LiN₄ tetrahedron, uneven bonds, angles 104 to 113°]", "Li2": "4 N (1 at 2.06, 2 at 2.11 and 1 at 2.14 Å), 4 Li (1 at 2.35, 1 at 2.36 and 2 at 2.39 Å) and 2 Zn at 2.51 Å [LiN₄ tetrahedron, angles 106 to 116°]", "Zn": "4 N (2 at 2.02 and 2 at 2.15 Å) and 4 Li at 2.51 Å [ZnN₄ tetrahedron, angles 106 to 125°]", "N1": "1 H at 1.02 Å, 2 Zn at 2.02 Å and 4 Li (2 at 2.06 and 2 at 2.27 Å)", "N2": "1 H at 1.03 Å, 6 Li at 1.96 to 2.18 Å and 1 Zn at 2.15 Å", "H1": "1 N at 1.02 Å, facing 4 N at 2.88 Å (N–H···N 120°, beyond van der Waals contact)", "H2": "1 N at 1.03 Å, facing 2 N at 2.68 Å (N–H···N 138°)"}, "shortest_distances_of_other_pairs_Å": {"Zn–Zn": 3.59}, "lowest_mixture_of_other_formulas": [{"formula": "Li2ZnN2H2", "space_group": "Pbcn", "share_of_atoms": 0.636, "formation_energy_eV_per_atom": -0.496, "structure_is_by_analogy": true}, {"formula": "Li2NH", "space_group": "Pnma", "share_of_atoms": 0.364, "formation_energy_eV_per_atom": -0.582, "structure_is_from": "the Materials Project"}], "energy_above_that_mixture_meV_per_atom": 1}, "notes_on_the_results": {"notes": ["Through its 4 N, Li1 shares edges with 4 Li, and corners with 10 Li (Li–N–Li 105 to 179°) and 5 Zn. Through its 4 N, Li2 shares edges with 4 Li and 2 Zn, and corners with 10 Li (Li–N–Li 107 to 179°) and 1 Zn. Through its 4 N, Zn shares edges with 4 Li, and corners with 12 Li and 2 Zn (Zn–N–Zn 125°).", "The relaxed crystal is itself among the listed phases, one built by analogy with a form of Li₄MgN₃H₃.", "No moments survive from a start with parallel spins.", "The band gap is direct, at Γ."]}, "run_times": {"relaxation_and_ground_state": ["The learned potential PET-MAD, first guess at the structure, which DFT may not use (11 atoms): 12 s on 4 vCPUs (AMD EPYC).", "r²SCAN single point, 2 runs (11 atoms): 12 s (480 k-points) and 15 s (120 k-points, spin-polarised) on 4 vCPUs (Intel Xeon).", "r²SCAN relaxation (11 atoms, 120 k-points, 5 steps): 33 s on 4 vCPUs (Intel Xeon).", "r²SCAN single point with band energies, 2 runs (11 atoms, 120 k-points): 8 s (bands at 4 k-points) and 20 s (bands at 110 k-points) on 4 vCPUs (Intel Xeon).", "Together these used 6.7 vCPU-minutes."]}}